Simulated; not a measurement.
{"formula": "In2Sn", "space_group": "C2/m", "property": "Bader charges", "method": {"name": "r²SCAN, with Bader's analysis of the density", "program": "our DFT code", "known_error": "In our tests on over 100 crystals, our DFT code's and VASP's mean charges of an element differed by 0.01 e in the median, and by about 0.3 e at most, in perchlorates, where our DFT code's match a calculation with all the electrons."}, "notes": ["A Bader charge is not an oxidation state: in a salt it's usually smaller, and in an alloy it also counts how the atoms share the space.", "Our own script averages the atoms' charges, and gives any maximum of the density on a bond between two like atoms of a non-metal or metalloid to those atoms.", "Electrons between the atoms, as in an electride, count as an atom's unless the density has a maximum there.", "The values leave out spin–orbit coupling.", "The remaining notes are on the crystal's structure and ground state.", "r²SCAN puts grey tin, the reference for Sn, about 0.1 eV per atom too far below white tin, the metal (against the real difference in Mehl et al., arXiv:2010.07168). So a metal's formation energy can be about 0.1 eV too high for each Sn atom, as our fit to measured intermetallics also finds, with a wide scatter. That changes its energy above the hull only where elemental Sn is a competing phase."], "caution": "The crystal's structure or ground state is in some doubt; see the notes after the results.", "structure": {"cell": {"a": 12.383, "b": 4.118, "c": 7.417, "beta": 119.82}, "sites": [["In", "4i", -0.0406, 0, 0.175], ["In", "4i", 0.3015, 0, 0.8319], ["Sn", "4i", 0.3772, 0, 0.4895]], "relaxed_in": "r²SCAN", "starting_structure": "a calculated one from the Alexandria database"}, "values": {"mean_charges_e": {"In": 0.09, "Sn": -0.17}, "mean_basin_volumes_Å3": {"In": 26.5, "Sn": 29.0}}, "ground_state": {"method": "r²SCAN", "program": "our DFT code", "energy_above_hull_meV_per_atom": 62, "magnetic_order": "none"}, "notes_on_the_results": {"notes": ["The remaining notes are on the crystal's structure and ground state.", "The crystal's relaxation moved far from the starting structure."]}, "run_times": {"this_property": ["Our DFT code, r²SCAN single point with Bader charges (6 atoms, 560 k-points): 25 s on 4 vCPUs (AMD EPYC)."]}}